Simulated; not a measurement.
{"formula": "Y(SH)2I", "space_group": "P2_1/m", "property": "refractive index and optical absorption", "method": {"name": "r²SCAN+rVV10 by independent particles, moved to HSE06's gap, without excitons, local fields, phonons or spin–orbit coupling", "program": "dft", "known_error": "In our tests on 54 crystals with direct gaps over 1.2 eV, it missed the refractive index measured below the gap by 3% on average, while Abbe numbers were about a quarter too high, and absorption near the edge was often only half the measured."}, "notes": ["Local fields would lower the index and the absorption most for light polarised perpendicular to its layers. In our tests on four layered semiconductors, that index less the one within the layers was 0.2 to 0.6 too high, so a large birefringence may be half the real one, and a small one many times too small or of the wrong sign. If p, d or f levels of I form a band edge, spin–orbit coupling mixes them, which can brighten a weak or forbidden transition, though not one that parity forbids, and can shrink the spread between polarisations.", "The onsets share the error of HSE06's gap. In our tests on 150 semiconductors to which it gave 1 to 4 eV, HSE06 missed the measured gap by 0.3 eV on average, and was up to about 1 eV too narrow in ionic ones.", "The remaining notes are on the crystal's structure and ground state.", "The gap in r²SCAN+rVV10 is typically 20 to 30% too narrow, by our tests.", "With spin–orbit coupling a gap in r²SCAN+rVV10 is usually too narrow, so it needn't be nearer the real one than the gap without."], "caution": "Some of these results are doubtful; see the notes after them.", "structure": {"cell": {"a": 7.805, "b": 4.057, "c": 7.985, "beta": 102.16}, "sites": [["Y", "2e", 0.2259, 0.25, 0.3794], ["H", "2e", 0.1267, 0.25, 0.8211], ["H", "2e", 0.6633, 0.25, 0.257], ["S", "2e", 0.0381, 0.25, 0.6567], ["S", "2e", 0.6048, 0.25, 0.4041], ["I", "2e", 0.7181, 0.25, 0.9068]], "relaxed_in": "r²SCAN+rVV10", "starting_structure": "a calculated one, made by putting other elements into a structure from the Materials Project or the Crystallography Open Database and relaxing it with the learned potential PET-OMat"}, "values": {"refractive_index_at_long_wavelengths": 2.19, "electronic_permittivity": 4.78, "refractive_index_at_589_nm": 2.27, "refractive_index_at_589_nm_by_polarisation": {"at 22° from a": 2.18, "along b": 2.3, "at 10° from c": 2.33}, "birefringence_at_long_wavelengths": 0.129, "birefringence_at_589_nm": 0.148, "abbe_number": 19, "onset_of_direct_absorption_at_1_per_μm_eV": 3.84, "onset_above_band_gap_eV": 0.72, "onset_of_direct_absorption_at_10_per_μm_eV": 4.15, "direct_absorption_at_589_nm_per_μm": 0, "efficiency_of_an_ideal_solar_cell_0.5_μm_thick_by_direct_absorption_percent": 0.4}, "ground_state": {"method": "r²SCAN+rVV10", "program": "dft", "energy_above_hull_meV_per_atom": 0, "magnetic_order": "none"}, "notes_on_the_results": {"notes": ["Every transition is moved up by 0.63 eV, which makes the least direct gap 3.12 eV, as in HSE06. That is also its band gap.", "The transition across r²SCAN+rVV10's least direct gap, at Γ, is forbidden or nearly so: its Kane energy 2|p|²/m is under 0.01 eV. The first transition at that point whose mean Kane energy is 1 eV or more lies 2.08 eV higher.", "Direct absorption that is under 1 per μm, but can still matter in a thick piece, begins at the least direct gap of 3.12 eV.", "Some polarisation reaches 1 per μm at 3.82 eV, and at 4.08 eV all of them do, a spread of 0.26 eV. The first polarisation lies along b and the last perpendicular to the bc plane, 90° apart.", "Up to 10 eV, the mean ε₂, smoothed by 0.1 eV, has a peak of 8.0 at 6.0 eV.", "Sunlight (AM1.5G) offers 1.3 mA/cm² above the band gap of 3.12 eV, of which a film 500 nm thick on a mirror, with no reflection at its front, absorbs 0.1. With only the radiative loss of a perfect absorber with that gap, a film's efficiency would be 0.4%.", "Spin–orbit coupling, which is left out, narrows the least direct gap by 0.22 eV, and may move the onsets by as much."]}, "run_times": {"this_property": ["HSE06 single point with band energies (12 atoms, 48 k-points, bands at 4 k-points): 20 s on 16 vCPUs (AMD EPYC).", "r²SCAN+rVV10 single point with independent-particle optics (12 atoms, 72 k-points, 36-point k-mesh for the optics, 100 bands, k·p interpolation between the k-points): 46 s on 4 vCPUs (AMD EPYC).", "r²SCAN+rVV10 single point with independent-particle optics (12 atoms, 72 k-points, 1 k-point for the optics, 30 empty bands): 25 s on 4 vCPUs (AMD EPYC).", "Together these used 10 vCPU-minutes."]}}